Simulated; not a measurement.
{"formula": "Na3Tm2InSe6", "space_group": "C2/m", "property": "point defect", "of": {"defect": "N on Se's site", "site": ["Se", "4i", 0.247, 0, 0.7281]}, "method": {"name": "r²SCAN+rVV10 supercell at one k-point, searched from several starting structures in PBEsol, corrected for its size, and set against HSE06's band edges", "program": "VASP 6.6.1, with our DFT code for the band edges and the permittivity, and pydefect 0.10.1 for the correction", "known_error": "Twenty-four acceptors' levels were 0.26 eV from measured ones on average, and mostly too deep, and localised holes were up to 0.8 eV too deep; formation energies were 0.5 eV off for Schottky and Frenkel pairs, nearly all in halides, and a like calculation of neutral oxygen vacancies was 0.8 eV off."}, "notes": ["Charges from +1 to −1 were calculated, in a supercell of 48 atoms whose images lie 10.8 Å apart. There, at one mean-value k-point, away from Γ, VASP relaxed eleven defect structures with PBEsol, and then, with r²SCAN+rVV10, the best at each charge that the defect held. A relaxation stops, often at its first step in the second functional, once it is predicted to gain under 4 meV more in the first or 8 meV in the second, and that gain is counted. One that runs out of steps may have up to 50 meV left. The size correction (after Kumagai and Oba) uses a static permittivity of 9.2 to 16.6 by axis. Of two sites it is on the one that is lowest at a charge of −1, by 0.02 eV in PBEsol. Its other charges were started only there, and on another site its levels may differ.", "N₂ is taken as no richer than at 1000 K and 1 bar, and all else is at 0 K.", "The remaining notes are on the crystal's structure and ground state.", "Tm is calculated as trivalent, with its 4f electrons held in the core, so their moment and levels are left out. Its PAW file is pslibrary's, regenerated with an added f projector that was set by agreement with VASP.", "Tm's empty 4f level may really lie below the conduction band, and narrow the gap.", "The gap in r²SCAN+rVV10 is typically 20 to 30% too narrow, by our tests."], "caution": "Some of these results are doubtful; see the notes after them.", "structure": {"cell": {"a": 6.973, "b": 12.076, "c": 7.272, "beta": 108.61}, "sites": [["Na", "2a", 0, 0, 0], ["Na", "4g", 0, 0.3342, 0], ["Tm", "4h", 0, 0.1667, 0.5], ["In", "2d", 0, 0.5, 0.5], ["Se", "4i", 0.247, 0, 0.7281], ["Se", "8j", 0.2409, 0.3353, 0.7289]], "relaxed_in": "r²SCAN+rVV10", "starting_structure": "a calculated one from the Alexandria database"}, "values": {"host_band_gap_eV": 2.21, "stable_charges": [1, 0, -1], "transition_levels": [{"charges": "+1/0", "above_valence_band_eV": null, "below_conduction_band_eV": null}, {"charges": "0/-1", "above_valence_band_eV": 0.43, "below_conduction_band_eV": 1.77}], "formation_energy_with_fermi_level_at_valence_band_top_eV": {"+1": 2.78, "0": 2.98, "-1": 3.42}, "formation_energy_with_fermi_level_in_mid_gap_eV": 2.31, "growth_for_these_energies": {"favours_the_defect": "most", "chemical_potentials_from_elements_at_0_K_eV": {"N": -1.03, "Se": -1.29}, "in_equilibrium_with": ["the phases into which the crystal would decompose, in its place", "N₂ gas at 1000 K and 1 bar", "solid NaInSe₂ from the Materials Project", "solid Na₂In₂Se₃ (structure by analogy)"]}, "unpaired_electrons": {"+1": 0, "0": 1, "-1": 0}}, "ground_state": {"method": "r²SCAN+rVV10", "program": "our DFT code", "energy_above_hull_meV_per_atom": 19, "magnetic_order_without_4f_moments": "none"}, "notes_on_the_results": {"notes": ["Aligned by the mean electrostatic potential, HSE06's valence-band top lies 0.27 eV below r²SCAN+rVV10's, and its conduction-band bottom 0.18 eV above r²SCAN+rVV10's, whose gap is 1.76 eV with the supercell's settings. The 4f electrons of Tm are held in the core, so any band edge, level or trapping that they would bring is left out. Unless it is said below, a deep level stays put while those edges move, so its depth changes by that edge's shift.", "The level (+1/0) isn't settled, since if the localised hole comes out too deep, it comes out too near the valence band. The crossing (+1/−1) doesn't depend on that, and lies 0.32 eV above the valence-band top. At the level (0/−1) the hole is localised on a pair of Se that were 4.02 Å apart, though it is at the point of spreading. Its energy is taken from the orbital that it empties, in the distorted cell with that orbital filled, since r²SCAN would spread it out, and moves with the valence-band top from r²SCAN to HSE06. In our tests holes that spread this far over their neighbours came out 0.2 to 0.3 eV too deep in a cell of the usual size.", "At a charge of −1, it has 2 Tm at 2.16 Å, 1 In at 2.22 Å and 1 Na at 3.18 Å, where Se had 1 In at 2.78 Å, 2 Tm at 2.82 Å and 3 Na at 2.97 to 3.01 Å (of which 2 Na are now 3.26 to 3.31 Å away), and lies 0.6 Å off the site. At a charge of +1, it has 1 Se at 2.03 Å, 1 In at 2.24 Å and 2 Tm at 2.28 to 2.42 Å, where Se had 1 In at 2.78 Å, 2 Tm at 2.82 Å and 3 Na at 2.97 to 3.01 Å (of which 3 Na are now 3.89 to 4.51 Å away), and lies 1.6 Å off the site. At a charge of 0 the defect has the localised hole. It is shared by two Se, which close from 4.02 to 3.90 Å and hold 25% of its orbital each.", "The competing phases have Tm only as trivalent, so a real phase with another valence could raise the defect's least cost. These energies put the crystal 19 meV per atom above its competing phases of other formulas, which is within the functional's error, so it is taken as level with them, which narrows the chemical potentials' range or fixes them.", "The following capture's numbers are only for information, and aren't settled, since the carrier is loosely trapped, and in GaN such a one's emission came out 0.8 eV too low. At a charge of 0 the defect can capture an electron from the conduction-band bottom, which frees 1.77 eV. The atoms then move, by 2.5 amu^½ Å in mass-weighted distance, and give 0.35 eV to phonons, so the emission peaks at 1.42 eV. Of that relaxation, 0.19 eV is the correction for the cell's size, mostly for the ions' polarisation beyond it. The motion and its forces are only those within the cell. By the forces that set off that motion, the phonons' mean energy is 21 meV, and so the Huang–Rhys factor is 17. That makes the band 0.20 eV wide at half its height in the cold, and 0.32 eV at 300 K. The two states' parabolas cross 1.5 eV up, which is the classical barrier to capture without light. Any error in HSE06's gap passes into these energies.", "These numbers aren't settled, and are only for information. Counted from the valence-band top, the runs put the level (+1/0) at 0.20 eV.", "The charge 0 is stable by only 0.12 eV, which is within this method's error, so it may not be stable at all. Only the nearest neighbours are listed, so longer bonds may be left out."]}, "run_times": {"this_property": ["Our DFT code, r²SCAN single point, 2 runs (12 atoms): 21 s (32 k-points) and 47 s (135 k-points) on 4 vCPUs (Intel Xeon).", "Our DFT code, r²SCAN single point with band energies (12 atoms, 32 k-points, bands at 84 k-points): 12 s on 16 vCPUs (AMD EPYC).", "Our DFT code, r²SCAN single point with band energies, 3 runs (12 atoms): from 13 s (32 k-points, bands at 11 k-points) to 25 s (84 k-points, bands at 4 k-points) on 4 vCPUs (Intel Xeon), summing to 57 s.", "Our DFT code, HSE06 single point with band energies (12 atoms, 36 k-points, bands at 2 k-points): 97 s on 16 vCPUs (AMD EPYC).", "Our DFT code, r²SCAN DFPT Γ-point phonons, permittivity and Born charges with their ground state (12 atoms, 60 k-points, 320-point k-mesh for the field's response in a reduced basis): 15 min on 16 vCPUs (Intel Xeon).", "pydefect, finite-size charge corrections, 19 runs: 1 to 3 s each on 4 vCPUs (AMD EPYC), summing to 36 s.", "Its runs, timed or not, include those on the perfect crystal, and any on an element, but not those behind its hull of competing phases."]}}